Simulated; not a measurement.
{"formula": "ScFe2Al4", "space_group": "I4/mmm", "property": "magnetocrystalline anisotropy and orbital moments", "method": {"name": "r²SCAN with spin–orbit coupling, in the projected form, by second variation, summed by tetrahedra", "program": "dft", "known_error": "On 20 ferromagnetic metals in our tests, given their measured structures and orders, it had the measured easy direction for 16 and the anisotropy constant within a factor of two for 10, but another order can reverse its sign. r²SCAN has no unique form for spins that can tilt. On 60 random magnets with small cells, in the DFT code but with smearing, older PAW data and coarser k-meshes, the spin–orbit part in its multicollinear form, which we trust less, differed from the projected form's by a median of 21%, and had the other sign for 6. In the projected form, second variation came within 10% of self-consistent runs for 56 of the 58 of those that had both."}, "notes": ["The anisotropy is for 0 K, and includes the dipolar energy. We haven't tested the orbital moments against measurements.", "The remaining notes are on the crystal's structure and ground state.", "r²SCAN puts the magnetic metals Cr, Fe and Co too low in energy beside many of their compounds, so one that has been made can seem unstable, most of all where that element is among its competing phases.", "r²SCAN can give a metal moments that are too large, or that the real one lacks, and can choose the wrong order."], "caution": "The crystal's structure or ground state is in some doubt; see the notes after the results.", "structure": {"cell": {"a": 6.446, "c": 5.011}, "sites": [["Sc", "2a", 0, 0, 0], ["Fe", "4d", 0, 0.5, 0.25], ["Al", "8h", 0.3002, 0.3002, 0]], "relaxed_in": "r²SCAN", "starting_structure": "a calculated one from the Alexandria database"}, "values": {"anisotropy_constant_MJ_per_m3": 0.083, "anisotropy_energy_meV_per_magnetic_atom": 0.027, "easy_axis": "[110]", "hard_axis": "c", "direction_is_clear_of_the_k_point_error": true, "spin_magnetisation_T": 0.09, "orbital_moments_μB": {"spins along [110]": {"Sc": -0.007, "Fe": 0.053}, "spins along [1 −1 0]": {"Sc": -0.005, "Fe": 0.049}}}, "ground_state": {"method": "r²SCAN", "program": "dft", "energy_above_hull_meV_per_atom": 88, "magnetic_order": "ferrimagnetic", "kind_of_order_is_decided_in_this_method": false}, "notes_on_the_results": {"notes": ["In the calculated order, spins are parallel out to 2.51 Å, and opposed in half of the Fe–Fe pairs at 4.56 Å and in none at 5.01 Å. The real crystal's pattern can be another.", "Spin–orbit coupling is added to the collinear state by second variation. In r²SCAN the spin moments within atomic spheres are Sc 0.29; Fe 2.45 and −2.23; Al 0.06, 0.02 and −0.03 μB.", "The easiest direction is [110]. Spins along [1 −1 0] cost 0.0270 meV per magnetic atom more, and along c, the hardest, 0.0385. The barrier between the first two is K = 0.083 MJ/m³, to within about 0.011 from the k-points and how they are summed. The order has less symmetry than the crystal, and these directions are for one of its domains.", "In meV per magnetic atom, the energy along [1 −1 0] less that along [110] is made of −0.0098 from spin–orbit coupling in second variation with smearing, +0.0067 from removing the smearing and +0.0302 from the dipolar fields between the atoms (without a sample's shape). Half the change in each element's spin–orbit energy is Sc −0.0035, Fe −0.0085, Al +0.0022. That splits what two elements cause together equally between them, and would add up to the first part if second order were exact. The shares leave out what removing the smearing adds, so they are at best a rough guide to which element causes the anisotropy.", "Orbital moments are means over a site's atoms, projected on orthogonalised (Löwdin) atomic orbitals, in second variation, and positive where parallel to the atom's spin.", "The anisotropy field 2|K|/M would be 2.30 T and the hardness 3.55, but no field, magnetic hardness or energy product is given as a value where μ₀M is under 0.2 T.", "The dipolar part is summed over the spin density of the run without spin–orbit coupling. It leaves out each atom's field on itself, taking an atom to be all the points that lie nearest to it. With touching spheres as the atoms, it would be +0.0303 meV per magnetic atom, in place of +0.0302.", "In its projected form, r²SCAN sees the spin density only along the direction that is being tested, so a tilt of the spins away from that direction has no exchange field.", "The finest k-mesh has 1,536 points. The directions' energies are summed on it by tetrahedra, which have no smearing but converge more slowly with the k-mesh. The density, the spin and orbital moments and the elements' shares have a Gaussian smearing of 0.1 eV. The PAW data and the cutoff, of 561 eV, are the defaults of the DFT code.", "The remaining notes are on the crystal's structure and ground state.", "The magnetic order is undecided, since the lowest states are too close to rank with confidence.", "In its magnetic order, a distortion shifts atoms by up to 0.03 Å, which is averaged out in the structure that is given."]}, "run_times": {"this_property": ["r²SCAN single point (14 atoms, 192 k-points, spin-polarised): 58 s on 4 vCPUs (Intel Xeon).", "NumPy and SciPy, dipolar sum over the spin density: 7 s on 4 vCPUs (Intel Xeon).", "r²SCAN single point with force-theorem magnetic anisotropy, continued from the converged state, 2 runs (14 atoms, 192 k-points, spin-polarised): 88 s and 4.9 min (1,536-point k-mesh for the non-self-consistent bands) on 4 vCPUs (Intel Xeon).", "Together these used 30 vCPU-minutes."]}}